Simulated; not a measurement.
{"material": "amorphous Si₆₂C₃₈ at 2.555 g/cm³", "family": "covalent amorphous films", "design": {"base": "C", "second": "Si", "second_percent": 62, "third": null, "third_percent": 0, "fourth": null, "fourth_percent": 0, "packing": 102}, "nominal_atomic_percent": {"C": 38.0, "Si": 62.0}, "method": "One cell of this glass, which learned potentials quenched from the melt and DFT then relaxed. One cell's values scatter about the glass's. Springs hindered gas molecules from forming while it was hot, and where there is Si they also hinder any O from bonding to C or H. The density is an input. So fast a quench leaves far more dangling bonds than a real film has, and the composition may really crystallise or unmix. VASP then calculated the cells in r²SCAN+rVV10 at one k-point, without spin. A cell counts as relaxed if no force is over 0.15 eV/Å. A learned potential proposes how the ions follow a strain or a field, and directions in which it slides are pinned. That can leave one cell's modulus a fifth too high. The moduli are Voigt's averages, an upper bound. Neighbours are counted within 0.4 Å of the sum of their covalent radii but not across four-membered rings, and their means are over the atoms other than hydrogen. The mean bond length averages each kind of bond's median, and leaves out bonds to hydrogen. The formation energy is from the elements' crystals and molecules, whose runs had their own cutoff and k-meshes, with no correction. The electrons' responses are plain r²SCAN's. The spectrum is of independent electrons on a finer mesh, with the empty bands raised by HSE06's shift. The index is at 633 nm, from ε∞ in a finite field, with that spectrum's dispersion. A defect's absorption can pull a cell's index below √ε∞.", "check_against_measurements": {"summary": "Against measurements on deposited films, at their measured densities, this method's mean error, and its root-mean-square error in a change, were: Young's modulus 15% high and 31% (9 cases, and 4 with no value); index 31% high and 76% (10 cases, and 7 with no value); dielectric constant κ 4% low and 23% (13 cases, and 1 with no value). Over amorphous materials of all sorts, they were 1% high and 2% for 50 bond lengths, and 1% high and 13% for 53 coordination numbers. The index did no better than predicting no change. No formation energy or thermal conductivity was compared.", "properties": {"Young's modulus": {"bar": "missed, with an error in a change of 31%, against a bar of 22% and 143% for predicting no change", "least_change_taken_as_resolved": "37%"}, "dielectric constant κ": {"bar": "missed, with an error in a change of 23%, against a bar of 15% and 40% for predicting no change", "least_change_taken_as_resolved": "27%"}, "mean bond length": {"bar": "missed, with an error in a change of 2.7% among films, against a bar of 2% and 22% for predicting no change", "least_change_taken_as_resolved": "4%"}, "mean coordination number": {"bar": "missed, with an error in a change of 13% (15% among films), against a bar of 10% and 69% for predicting no change", "least_change_taken_as_resolved": "17%"}}, "failed": {"refractive index": "an error in a change of 76%, against a bar of 3.5% and 18% for predicting no change"}}, "atoms_in_the_cell": {"C": 38, "Si": 62}, "density_g_per_cm3": 2.555, "youngs_modulus_gpa": 195.12, "mean_coordination": 3.9, "mean_bond_length_angstrom": 2.032, "formation_energy_ev_per_atom": 0.222, "pressure_gpa": -6.514, "static_dielectric_constant": 14.106, "refractive_index": 3.355, "bulk_modulus_gpa": 95.922, "shear_modulus_gpa": 84.033, "electronic_dielectric_constant": 10.27, "hse06_gap_between_levels_at_gamma_ev": 0.882, "failures": [], "structure_from_the_learned_potential": {"cubic_cell_side_angstrom": 11.262, "positions_angstrom": {"C": [[4.76, 9.481, 6.847], [10.736, 6.519, 4.23], [8.161, 4.721, 7.129], [6.891, 5.275, 9.698], [9.711, 9.719, 8.043], [6.387, 4.521, 4.681], [5.055, 1.206, 8.437], [2.342, 1.908, 6.723], [0.971, 7.285, 9.297], [2.35, 2.394, 0.388], [4.142, 6.641, 8.762], [0.382, 2.576, 9.148], [4.342, 9.755, 1.808], [5.222, 0.104, 4.252], [3.631, 4.788, 1.591], [3.047, 7.561, 0.372], [9.931, 5.061, 10.03], [1.862, 4.995, 7.137], [7.657, 9.949, 5.685], [6.985, 2.035, 6.252], [9.119, 7.602, 10.122], [7.759, 6.934, 4.851], [8.288, 2.428, 9.009], [4.371, 9.716, 9.891], [7.059, 10.768, 8.602], [4.859, 4.052, 7.247], [8.404, 6.503, 1.744], [4.668, 3.79, 10.258], [5.436, 6.983, 2.721], [0.036, 7.017, 1.061], [6.11, 7.815, 11.058], [10.156, 6.799, 7.2], [4.504, 6.671, 5.686], [7.088, 7.689, 7.807], [3.329, 4.018, 4.619], [0.819, 4.245, 2.65], [2.376, 6.644, 3.275], [1.782, 5.037, 10.361]], "Si": [[5.194, 10.549, 8.412], [4.899, 8.7, 3.306], [10.055, 2.109, 8.227], [0.147, 3.986, 10.386], [3.207, 7.745, 4.65], [6.721, 6.981, 1.387], [0.581, 6.216, 2.756], [1.732, 3.14, 7.948], [1.582, 0.174, 6.219], [9.594, 6.481, 0.321], [5.032, 3.432, 4.078], [4.133, 0.092, 2.787], [7.886, 9.5, 7.533], [8.459, 2.118, 5.089], [9.669, 3.734, 6.408], [6.599, 3.904, 6.426], [9.592, 9.423, 10.105], [7.313, 7.164, 9.667], [11.216, 1.078, 2.603], [6.986, 1.352, 8.015], [2.568, 4.75, 3.125], [7.884, 3.918, 3.738], [4.196, 2.182, 7.144], [10.407, 6.654, 9.058], [11.207, 9.005, 1.073], [5.555, 9.718, 0.166], [8.908, 6.068, 3.555], [1.44, 6.767, 11.05], [1.972, 1.636, 9.948], [8.408, 8.65, 4.592], [5.112, 1.959, 10.152], [7.565, 10.824, 10.484], [5.092, 3.649, 1.823], [2.538, 10.389, 10.038], [8.269, 6.554, 6.726], [5.797, 9.913, 5.155], [2.217, 5.985, 8.72], [1.95, 0.601, 3.771], [8.36, 4.349, 8.996], [3.701, 6.611, 1.894], [4.347, 7.789, 10.262], [0.162, 3.019, 3.975], [2.869, 9.355, 6.501], [5.115, 4.956, 8.906], [4.02, 1.68, 1.018], [10.423, 0.016, 7.114], [5.125, 7.617, 7.266], [2.207, 2.579, 4.998], [7.51, 1.981, 10.694], [3.099, 4.076, 11.215], [5.986, 6.315, 4.475], [3.61, 5.031, 6.174], [1.478, 8.873, 8.383], [10.823, 8.578, 7.042], [5.444, 1.556, 5.249], [10.735, 8.42, 4.666], [2.551, 9.32, 0.929], [6.356, 4.124, 11.156], [0.716, 2.937, 1.214], [11.168, 5.604, 6.085], [10.097, 10.131, 3.115], [9.066, 11.155, 5.131]]}}, "structure_relaxed_by_dft": {"cubic_cell_side_angstrom": 11.262, "positions_angstrom": {"C": [[4.765, 9.48, 6.84], [10.764, 6.518, 4.259], [8.138, 4.739, 7.167], [6.874, 5.28, 9.716], [9.702, 9.725, 8.063], [6.463, 4.529, 4.672], [5.043, 1.195, 8.453], [2.342, 1.901, 6.717], [0.987, 7.303, 9.299], [2.315, 2.397, 0.382], [4.149, 6.631, 8.765], [0.327, 2.587, 9.121], [4.324, 9.774, 1.798], [5.215, 0.108, 4.222], [3.607, 4.792, 1.574], [3.055, 7.555, 0.377], [9.914, 5.07, 10.028], [1.86, 4.999, 7.117], [7.636, 9.961, 5.686], [6.984, 2.016, 6.249], [9.127, 7.61, 10.129], [7.799, 6.958, 4.863], [8.246, 2.426, 9.004], [4.367, 9.704, 9.888], [7.054, 10.765, 8.598], [4.851, 4.034, 7.24], [8.432, 6.493, 1.767], [4.662, 3.782, 10.263], [5.446, 6.985, 2.721], [0.054, 7.01, 1.061], [6.118, 7.81, 11.076], [10.165, 6.798, 7.211], [4.527, 6.665, 5.68], [7.092, 7.692, 7.817], [3.367, 3.991, 4.596], [0.827, 4.279, 2.628], [2.399, 6.647, 3.293], [1.783, 5.033, 10.331]], "Si": [[5.191, 10.541, 8.413], [4.9, 8.716, 3.308], [9.996, 2.101, 8.231], [0.14, 3.999, 10.369], [3.224, 7.753, 4.654], [6.738, 6.986, 1.408], [0.602, 6.236, 2.766], [1.711, 3.132, 7.955], [1.551, 0.164, 6.208], [9.608, 6.466, 0.32], [5.103, 3.433, 4.046], [4.111, 0.12, 2.782], [7.879, 9.507, 7.53], [8.456, 2.033, 5.103], [9.629, 3.769, 6.392], [6.59, 3.891, 6.443], [9.596, 9.443, 10.105], [7.321, 7.168, 9.675], [11.082, 1.1, 2.492], [6.976, 1.339, 8.013], [2.58, 4.758, 3.125], [8.096, 3.968, 3.958], [4.197, 2.15, 7.131], [10.41, 6.657, 9.067], [11.212, 8.989, 1.119], [5.562, 9.717, 0.168], [8.96, 6.119, 3.579], [1.455, 6.752, 11.045], [1.953, 1.672, 9.912], [8.393, 8.698, 4.515], [5.141, 1.942, 10.168], [7.555, 10.842, 10.477], [5.067, 3.663, 1.797], [2.54, 10.409, 10.03], [8.274, 6.57, 6.737], [5.788, 9.916, 5.148], [2.216, 5.988, 8.71], [1.843, 0.61, 3.749], [8.345, 4.358, 9.021], [3.707, 6.61, 1.893], [4.351, 7.78, 10.265], [0.233, 2.981, 3.875], [2.871, 9.33, 6.505], [5.108, 4.942, 8.909], [3.977, 1.679, 0.995], [10.395, 0.028, 7.135], [5.132, 7.612, 7.271], [2.237, 2.563, 4.993], [7.556, 1.982, 10.752], [3.076, 4.067, 11.206], [6.022, 6.325, 4.476], [3.621, 5.021, 6.155], [1.478, 8.892, 8.376], [10.819, 8.586, 7.063], [5.427, 1.557, 5.242], [10.772, 8.438, 4.704], [2.555, 9.318, 0.925], [6.344, 4.099, 11.158], [0.688, 2.979, 1.195], [11.176, 5.591, 6.105], [9.957, 9.976, 3.103], [9.097, 11.091, 5.142]]}}, "run_times": ["melt and quenches on learned NEPs in LAMMPS, and an anneal on PET-MAD-S 1.6, 6 runs (100 atoms): 3,503 to 5,813 s each on 4 vCPUs (AMD EPYC).", "r²SCAN+rVV10 relaxation in VASP, 5 runs (100 atoms): 344 to 626 s each on 16 vCPUs (AMD EPYC).", "r²SCAN response to a field in VASP, 2 runs (100 atoms): 1,847 to 2,419 s each on 16 vCPUs (AMD EPYC).", "r²SCAN+rVV10 force constants in VASP, 2 runs (100 atoms): 362 to 799 s each on 16 vCPUs (AMD EPYC).", "r²SCAN+rVV10 elastic constants in VASP, 5 runs (100 atoms): 761 to 1,485 s each on 16 vCPUs (AMD EPYC).", "HSE06 levels in VASP, 3 runs (100 atoms): 82 to 323 s each on 16 vCPUs (AMD EPYC, Intel Xeon).", "r²SCAN optical spectrum in VASP, 3 runs (100 atoms): 497 to 829 s each on 16 vCPUs (AMD EPYC).", "r²SCAN response to a field in VASP, with no result: 63 s on 16 vCPUs (AMD EPYC)."]}